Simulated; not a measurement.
{"formula": "Tl2PuSe3", "space_group": "C2/m", "property": "electric field gradients and quadrupole couplings", "method": {"name": "r²SCAN+rVV10", "program": "dft", "known_error": "In our tests on 74 crystals, none a known magnet or with a U, 83 quadrupole couplings lay typically 10% from the measured ones, but small ones can be far off, and in four salts with nearly degenerate d orbitals Fe's Mössbauer splittings were mostly 1.6 to 3 times too large."}, "notes": ["The gradients are for atoms at rest. Vzz is the tensor's principal value of largest size. A site's number counts its element's sites in the structure's order.", "Spin–orbit coupling is left out, which can move the gradients at and beside Tl and Pu. In our tests it moved some heavy elements' by next to nothing, and Bi's in Bi₂Se₃ by over half.", "We haven't compared a gradient at Tl1, Tl2 and Tl3 with measurement, so the known error doesn't cover it.", "The gradients are those of the magnetic state, whose order, uneven filling of the orbitals or slight distortion can give a site a gradient or an asymmetry that the structure's symmetry forbids. Where it makes a site's atoms differ, the largest is given.", "The remaining notes are on the crystal's structure and ground state.", "A partly filled 5f shell has several states in r²SCAN, and a calculation can end in one that is up to 0.1 eV per atom above the lowest, with another gap and another ranking of the magnetic orders.", "r²SCAN puts the filled 5f levels of plutonium too high and the empty ones too low, so the real gap may be much wider than r²SCAN's.", "r²SCAN+rVV10 can choose the wrong magnetic order, or give one to a crystal that really has none."], "caution": "Some of these results are doubtful; see the notes after them.", "values": {"sites": {"Tl1": {"Vzz_1e21_V_per_m2": -17.0, "asymmetry": 0.04}, "Tl2": {"Vzz_1e21_V_per_m2": 5.78, "asymmetry": 0.73}, "Tl3": {"Vzz_1e21_V_per_m2": 10.9, "asymmetry": 0.42}, "Pu": {"Vzz_1e21_V_per_m2": null}, "Se1": {"Vzz_1e21_V_per_m2": 5.07, "asymmetry": 0.87, "Vzz_axis": "at 82° to its shortest bond (to Pu)"}, "Se2": {"Vzz_1e21_V_per_m2": -3.81, "asymmetry": 0.68, "Vzz_axis": "at 38° to its shortest bond (to Pu)"}}}, "structure": {"cell": {"a": 7.564, "b": 12.654, "c": 7.826, "beta": 107.29}, "sites": [["Tl", "2a", 0, 0, 0], ["Tl", "2d", 0, 0.5, 0.5], ["Tl", "4g", 0, 0.3481, 0], ["Pu", "4h", 0, 0.1694, 0.5], ["Se", "4i", 0.1963, 0, 0.7015], ["Se", "8j", 0.2381, 0.1866, 0.2795]], "relaxed_in": "r²SCAN+rVV10", "starting_structure": "a calculated one from the Alexandria database"}, "ground_state": {"method": "r²SCAN+rVV10", "program": "dft", "energy_above_hull_meV_per_atom": 15, "magnetic_order": "antiferromagnetic"}, "notes_on_the_results": {"notes": ["In 10²¹ V/m², Vzz comes out as −12.6 (asymmetry 0.18) at Pu. That isn't given as a value, since the f shell may be partly filled, and this calculation can't be relied on for which of its orbitals are filled.", "By Löwdin's projections, Se1's p orbital along the axis of Vzz holds 1.43 electrons, and the two across it 1.47 each on average; Se2's p orbital along the axis of Vzz holds 1.50 electrons, and the two across it 1.47 each on average. These counts move charge from anions to cations, so they compare only between sites with like neighbours, and to about 0.03 electron. In our tests an imbalance of under 0.2 electron followed the gradient poorly.", "Where the asymmetry is near 1, Vzz's sign and axis say little.", "The remaining notes are on the crystal's structure and ground state.", "The ground state's moments on plutonium are the spins alone, without the orbital moments that spin–orbit coupling brings. The real moments on plutonium, and their order, may be quite different, or they may vanish.", "The ground state's band edges weren't searched for again with spin–orbit coupling, so its gap with that may be too wide."]}, "run_times": {"this_property": ["r²SCAN+rVV10 single point with electric field gradients, 2 runs (24 atoms, spin-polarised): 7.1 min (147 k-points) and 19 min (288 k-points) on 16 vCPUs (Intel Xeon).", "r²SCAN+rVV10 single point (24 atoms, 147 k-points, spin-polarised): 9.7 min on 16 vCPUs (Intel Xeon).", "Together these used 9.4 vCPU-hours."]}}